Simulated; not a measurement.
{"title": "Selective deposition: RuO₄ [ruthenium tetroxide] on a layer of the inhibitor SiMe₂(nOct)(NMe₂) [(dimethylamino)dimethyl(octyl)silane] on bare TiN(100)", "layer": {"each_molecule_binds_by": "SiMe₂(nOct)(NMe₂) → SiC₁₂H₂₈N* + ½ H₂", "molecules_in_the_full_cell": 2, "molecules_per_nm2": 1.1, "note": "The layer is taken as given here, whether or not it would form and last at a process's temperature."}, "notation": "A star marks what is bound to the surface, and an inhibitor's group is written as its formula in square brackets.", "series": [{"series": "Selective deposition: RuO₄ [ruthenium tetroxide] on a layer of SiMe₂(nOct)(NMe₂) [(dimethylamino)dimethyl(octyl)silane] on each surface", "what_changes": "the surface"}, {"series": "Selective deposition: each precursor on a layer of SiMe₂(nOct)(NMe₂) [(dimethylamino)dimethyl(octyl)silane] on bare TiN(100)", "what_changes": "the precursor"}, {"series": "Selective deposition: RuO₄ [ruthenium tetroxide] on a layer of each inhibitor on bare TiN(100)", "what_changes": "the inhibitor"}], "method": {"slab": "The slab was cut from the bulk crystal, with 4 atomic layers. The lowest 2 are held at the bulk's places. Its pattern was then repeated in a wider cell. Learned potentials proposed the layer's packing. For this record DFT relaxed all but the 80 held atoms of the slab's 244 (Ti₈₀Si₂C₂₄H₅₆N₈₂), in a periodic cell of 13.36 by 13.36 Å at 90° (1.78 nm²) that is 30 Å high. Those atoms and that height are the full layer's.", "dft": "Plane-wave PAW DFT, with a cutoff of 540 eV (around which the plane waves fade out), a 2×2 mesh of k-points shifted from Γ by 0.5 and 0.5 of a step, Gaussian smearing of 0.2 eV and a dipole correction. Each gas is one molecule in a box, at the same cutoff. Structures were converged on r²SCAN+rVV10's own forces, to 0.05 eV/Å, or at worst 0.1, unless a doubt says otherwise, by our optimiser, in which a learned potential only chooses the next point. Each energy is then a single point with a search for lower electronic states, magnetic ones included. The values in optB88-vdW and rev-vdW-DF2 are such single points on r²SCAN+rVV10's structures, and not those methods' own minima or saddles.", "search": "The structures were proposed by the potential PET-MAD (PET-MAD-S 1.6, learned from r²SCAN without spin), with D3(BJ) added. For binding, the whole precursor was dropped on the layer from up to 26 starts, and the lowest were briefly annealed with the layer. A reaction's own start counts as bound too, unless the potential's way in to it has a hump that would hinder it. A lower start behind such a hump is noted, or listed as a reaction if it binds by over 1.8 eV. Each search's energies count from the lowest, in DFT, of a few forms of the layer alone, among them any lower one that it had itself made. These reactions were searched, unless a note says otherwise: the sort that is fastest on the clean face and up to two others, at the roomiest places that the layer leaves, and the likeliest of a few sorts of attack on the inhibitor. For each, the precursor was lowered into the layer from up to 26 starts, held with its bonds half made, and annealed. The lowest structures were climbed to saddles, or scanned along those bonds. Where the top was low, the precursor was also drawn back out by stages, to look for a higher point on its way in. DFT then converged the best path's top and its products, but didn't follow the path between them. A saddle has a negative curvature in DFT along the reacting bonds, and may have soft unstable motions besides. Where none was reached, the top is a structure that springs held, without the springs' energy, which can lie above or below the true saddle. Where the way in has a top too, the values are for the one whose free energy at 500 K is estimated to be higher, and each rate takes whichever is higher by its own method and temperature. A second learned potential also annealed some of the best structures, and its structure is used where DFT found that clearly lower. A lower pose or path, or another reaction altogether, may exist.", "warnings": "The optimiser's points go through the program's interface for dynamics, which can warn of a trajectory's energy whenever the search jumps to an unrelated structure. A real change of electronic state at a given structure shows against its single point, and is then listed as a doubt.", "states": "All of these are r²SCAN+rVV10's, unless a key names another method. An atom's number is its place in the cell, and a bonded neighbour is any atom within about 1.3 times the sum of the covalent radii, which at a saddle can be a mere contact. Energies count from the surface before the step, with any arriving gas far away. The dipole is the whole cell's, and is positive where its positive end is on top. The room above a site is the mean distance to the inhibitors' nearest heavy atom from points 1.5, 3 and 4.5 Å above it, each counted up to 6 Å. Positions are those of the precursor and the atoms that hold it, with the vacuum along +z.", "rates": "Rates are by transition-state theory, from each named method's energies on r²SCAN+rVV10's structures, with a value for each temperature. The spread is the range of the methods' logarithms. rev-vdW-DF2 and optB88-vdW are close kin, so their agreement shows little. Gases are ideal, with their translation, rigid rotation, symmetry number and spin. Vibrations from the clean face are r²SCAN+rVV10's harmonic ones for the same sort of state without the inhibitor, so they leave out any entropy that crowding takes. Estimated vibrations come from a rule of ours, which turns a gas's rigid motions into soft vibrations and is fitted to calculated ones, so their prefactors are only typical ones. On 919 calculated states, most of them outside that fit, it misses the free energy's thermal part by 12% on average (about 13-fold in a rate at 280 °C), and by far more with bulky ligands, so it's shifted to match a like calculated state where there is one. Every site is taken to cover 0.2 nm², to match the calculated one, to ignore its neighbours and to trap each molecule that strikes it while it's empty. Desorption follows from that by detailed balance. “At once” marks a constant over kT/h, about 10¹³ s⁻¹, where this theory fails and no spread is given. A reaction's rate is how fast an unreacted site is converted for good, if that were its only reaction. A product can fall back until its by-product leaves, or until a further step uses it up, which is assumed to take a second. Only the time that a site spends unreacted is counted, so a rate can exceed that step's. The rate includes the wait for a molecule, so it can't exceed the collisions, and methods that all reach that limit may still differ on the barrier. Tunnelling, other conformers and a weakly bound molecule's free gliding are left out, so the spread isn't the whole error. These are single steps on an ideal face, and not rates of growth."}, "known_errors": ["This method's transition states missed our check against measurements: r²SCAN+rVV10 put 18 of 19, mostly of small molecules on silicon and metals, lower against the gas than experiments do, and was off by 0.38 eV on average (76% of their mean size, or 3.7 decades in a rate at 250 °C), and rev-vdW-DF2 by 0.30 eV (59%). A second check judged r²SCAN+rVV10's mean errors by pass marks that we fixed beforehand. Its measurements are mostly of small molecules, and its desorptions mostly of weakly bound ones, near 200 K. The 55 free-energy barriers to desorption from metals were 22% off, mostly too high, which passes, but is no better than guessing one value for all (rev-vdW-DF2 was 30% off, mostly too low, and misses). Without Au and Ag r²SCAN+rVV10's error is 32%, which would miss. The 31 on bare oxides and graphite were 18% off, which passes (rev-vdW-DF2 was 29% off, and misses). The 20 prefactors of desorption were 1.5 decades off, mostly too high, which only just passes, but is no better than guessing one value for all. The 16 free-energy barriers to a first reaction on metals were 26% off, mostly too low, which misses (rev-vdW-DF2 was 26% off, mostly too low, and misses). The 14 free-energy barriers to a layer's decomposition on metals were 51% off, mostly too high, which misses, and is no better than guessing one value for all (rev-vdW-DF2 was 50% off, and misses). The worst was four times too high, in a perfect layer that left its fragments no free site, and 3 more layers gave no value. The 10 chances that a precursor reacts at a collision were 4.2 decades off, too high in 8, which misses, and is no better than guessing one value for all (rev-vdW-DF2 was 4.0 decades off, too high in 8, and misses). About half of those references are our estimates from the dose that saturates a face, whereas the calculation is for its best site. The 12 chances that H₂ or CH₄ reacts at a collision with a metal were 1.6 decades off, too high in 12, which passes (rev-vdW-DF2 was 1.0 decades off, too high in 10, and passes). The 43 full layers' densities were 27% off, which misses. On metals the outcome was right for 42 of 43 molecules that react on heating, and 18 of 27 that leave whole, which misses. Another 5 of its slowest cases hadn't ended. No rate was checked for a precursor of Mo, Ru or Hf, on a native oxide, or for any precursor on a layer.", "The layer is one packing in a small periodic cell, on an ideal slab, and a missing molecule repeats in every cell. A real layer has a range of gaps, and boundaries and dirt, and can spread aside to make room. A co-reactant can also change it, as by hydrolysing a silane's remaining ligands. So these numbers don't say whether a real film grows. No barrier in a layer has been checked against a measurement.", "Forty cases on layers were searched again, from another seed and with twice the effort. In r²SCAN+rVV10, 76 bound states moved by 0.06 eV on average (5% of the binding), and three were lower by 0.2 to 0.9 eV. 126 reactions' tops moved by 0.15 eV (13% of their mean distance from the gas's level): 12 were lower by 0.2 to 1.3 eV, and 14 higher by 0.2 to 1.0. So the fastest rate at 250 °C moved over a hundredfold on 17 of 75 faces. Both searches share their potentials and their rules for sites, and can miss the same path.", "Outside the rates, energies are electronic ones, extrapolated to no smearing, with no zero-point, thermal or entropy terms and no spin–orbit coupling. They hold for this slab and coverage, and the slab's size wasn't varied for this case.", "These are calculated steps on ideal slabs, and no forecast of whether or where a film grows, even where the methods agree. A rule that we built on such steps called 22 of 50 published cases of selective deposition rightly (44%), where always saying “no selectivity” gets 25."], "on_the_full_layer": {"the_layer_alone": {"room_above_the_roomiest_site_Å": 2.9, "work_function_eV": 2.46, "dipole_e_Å": 0.06}, "binding": {"notes_on_the_results": {"doubts": ["No sound bound state of the whole precursor was found, but a pose reacted as DFT relaxed it."]}}, "reactions": [{"sort": "scission of its Ru–O bond", "equation": "RuO₄ → RuO₃* + O*"}, {"sort": "the reaction of a pose as DFT relaxed it", "equation": "RuO₄ → its products* (Ru–O parted)", "outcome": "A pose that the learned potential had reached from the gas, with springs keeping the precursor whole, reacted as DFT relaxed it. No barrier before that pose was searched for.", "values": [{"quantity": "reaction energy with all the products on the surface, from the layer and the gas apart", "eV": {"r²SCAN+rVV10": -8.89, "optB88-vdW": -7.83, "rev-vdW-DF2": -7.36}, "agreement": "The slab's 3 methods with dispersion agree on the sign, and span 1.53 eV, or 17% of r²SCAN+rVV10's value."}], "states": [{"state": "the products on the surface", "energy_eV": -8.89, "height_of_its_Ru_above_the_undisturbed_layer's_highest_heavy_atom_Å": -3.2, "bonded_neighbours_Å": {"Ru245": "N146 1.98, O246 2.04, O249 2.05, O248 2.05, O247 2.05"}, "bader_charges_e": {"Ru245": 1.24}, "work_function_eV": 3.29, "dipole_e_Å": -0.77}]}], "not_searched": ["No further reaction was searched, since in the learned potential the precursor reacts freely with the face itself."], "rates": {"celsius": [150, 250, 350], "gas_pressure_Pa": 10, "log10_collisions_with_a_site_per_second": [4.3, 4.3, 4.2], "reactions": [{"equation": "RuO₄ → RuO₃* + O*"}, {"equation": "RuO₄ → its products* (Ru–O parted)", "note": "No barrier was found on the path to its product, so its rate is an upper limit.", "vibrations": "estimated", "log10_rate_per_site_per_second_if_it_were_the_only_reaction": {"r²SCAN+rVV10": [4.3, 4.3, 4.2], "rev-vdW-DF2": [4.3, 4.3, 4.2], "optB88-vdW": [4.3, 4.3, 4.2], "spread": [0.0, 0.0, 0.0]}}]}}, "on_the_layer_with_one_molecule_missing": {"doubts": ["Some of these results are doubtful; see the notes after them."], "the_layer_alone": {"room_above_the_roomiest_site_Å": 5.1, "work_function_eV": 2.56, "dipole_e_Å": -0.02}, "binding": {"notes_on_the_results": {"doubts": ["No sound bound state of the whole precursor was found, but a pose reacted as DFT relaxed it."]}}, "reactions": [{"sort": "scission of its Ru–O bond", "equation": "RuO₄ → RuO₃* + O*", "outcome": "DFT relaxed its product. The proposed top lay beyond that, and DFT found no saddle or crest near it.", "doubts": ["Some of these results are doubtful; see the notes after them."], "values": [{"quantity": "reaction energy with all the products on the surface, from the layer and the gas apart", "eV": {"r²SCAN+rVV10": -9.14, "optB88-vdW": -8.14, "rev-vdW-DF2": -7.65}, "agreement": "The slab's 3 methods with dispersion agree on the sign, and span 1.49 eV, or 16% of r²SCAN+rVV10's value."}], "notes": ["optB88-vdW's values are less sure, since the program warned of the reaction's top, the products on the surface and the layer alone (density in vacuum).", "rev-vdW-DF2's values are less sure, since the program warned of the reaction's top, the products on the surface and the layer alone (density in vacuum)."], "states": [{"state": "the products on the surface", "energy_eV": -9.14, "lengths_Å": {"Ru203–O205": 2.05, "O205–Ti125": 1.75}, "height_of_its_Ru_above_the_undisturbed_layer's_highest_heavy_atom_Å": -3.1, "bonded_neighbours_Å": {"Ti125": "O205 1.75, N143 2.10, N157 2.17, N148 2.17, N160 2.21, N105 2.47", "Ru203": "N160 1.99, O205 2.05, O206 2.05, O207 2.06, O204 2.06", "O205": "Ti125 1.75, Ru203 2.05"}, "bader_charges_e": {"Ti125": 2.0, "Ru203": 1.25, "O205": -1.0}, "work_function_eV": 3.39, "dipole_e_Å": -0.87}], "positions_Å": {"the products on the surface": "N105 4.01 12.02 10.24; Ti124 1.28 10.71 12.71; Ti125 4.02 12.08 12.70; Ti129 2.65 7.96 12.69; Ti130 5.41 9.34 12.70; N143 4.69 14.04 12.36; N148 6.04 11.38 12.32; N157 1.99 12.72 12.31; N160 3.34 10.01 12.32; Ru203 3.34 10.09 14.31; O204 2.70 8.14 14.42; O205 4.00 12.03 14.45; O206 1.39 10.72 14.44; O207 5.28 9.41 14.44"}, "notes_on_the_results": {"doubts": ["No top was located before its product, and none is given. A constrained structure beyond that product stands in for one in its rates, which would be about the same without it.", "The program warned of the electronic state or energy of the products on the surface (density in vacuum).", "Bonds that the equation doesn't show have changed in the products on the surface (Ru203–O204, Ru203–O206 and Ru203–O207 parted), and its energy includes that."]}}, {"sort": "the reaction of a pose as DFT relaxed it", "equation": "RuO₄ → its products* (Ru–O parted)", "outcome": "A pose that the learned potential had reached from the gas, with springs keeping the precursor whole, reacted as DFT relaxed it. No barrier before that pose was searched for.", "doubts": ["Some of these results are doubtful; see the notes after them."], "values": [{"quantity": "reaction energy with all the products on the surface, from the layer and the gas apart", "eV": {"r²SCAN+rVV10": -9.14, "optB88-vdW": -8.14, "rev-vdW-DF2": -7.66}, "agreement": "The slab's 3 methods with dispersion agree on the sign, and span 1.48 eV, or 16% of r²SCAN+rVV10's value."}], "notes": ["optB88-vdW's values are less sure, since the program warned of the products on the surface and the layer alone (density in vacuum).", "rev-vdW-DF2's values are less sure, since the program warned of the products on the surface and the layer alone (density in vacuum)."], "states": [{"state": "the products on the surface", "energy_eV": -9.14, "height_of_its_Ru_above_the_undisturbed_layer's_highest_heavy_atom_Å": -3.1, "bonded_neighbours_Å": {"Ru203": "N160 1.99, O205 2.05, O206 2.05, O207 2.06, O204 2.07"}, "bader_charges_e": {"Ru203": 1.24}, "work_function_eV": 3.39, "dipole_e_Å": -0.87}], "notes_on_the_results": {"doubts": ["The program warned of the electronic state or energy of the products on the surface (density in vacuum)."]}}], "not_searched": ["No further reaction was searched, since in the learned potential the precursor reacts freely with the face itself."], "rates": {"celsius": [150, 250, 350], "gas_pressure_Pa": 10, "log10_collisions_with_a_site_per_second": [4.3, 4.3, 4.2], "reactions": [{"equation": "RuO₄ → RuO₃* + O*", "note": "A constrained structure stands in for its transition state, so its rate is rough.", "vibrations": "from the clean face", "log10_chance_that_a_colliding_molecule_reacts_before_it_leaves": {"r²SCAN+rVV10": [0.0, 0.0, 0.0], "rev-vdW-DF2": [0.0, 0.0, 0.0], "optB88-vdW": [0.0, 0.0, 0.0], "spread": [0.0, 0.0, 0.0]}, "log10_rate_per_site_per_second_if_it_were_the_only_reaction": {"r²SCAN+rVV10": [4.3, 4.3, 4.2], "rev-vdW-DF2": [4.3, 4.3, 4.2], "optB88-vdW": [4.3, 4.3, 4.2], "spread": [0.0, 0.0, 0.0]}}, {"equation": "RuO₄ → its products* (Ru–O parted)", "note": "No barrier was found on the path to its product, so its rate is an upper limit.", "vibrations": "estimated", "log10_rate_per_site_per_second_if_it_were_the_only_reaction": {"r²SCAN+rVV10": [4.3, 4.3, 4.2], "rev-vdW-DF2": [4.3, 4.3, 4.2], "optB88-vdW": [4.3, 4.3, 4.2], "spread": [0.0, 0.0, 0.0]}}]}, "notes_on_the_results": {"doubts": ["The program warned of the electronic state or energy of the layer alone (density in vacuum)."]}}, "run_times": ["annealing of the layer with the learned potential PET-MAD and D3(BJ), 2 runs (202 to 244 atoms): 452 to 1,343 s each on 16 vCPUs (AMD EPYC, Intel Xeon).", "search for the precursor's poses on the layer with the learned potential PET-MAD and D3(BJ), 2 runs (207 to 249 atoms): 767 to 1,066 s each on 16 vCPUs (AMD EPYC, Intel Xeon).", "search for the precursor's reaction in the layer with the learned potential PET-MAD and D3(BJ), 2 runs (207 to 249 atoms): 2,444 to 5,765 s each on 16 vCPUs (AMD EPYC, Intel Xeon).", "r²SCAN+rVV10 relaxation of a molecule in the DFT code, with the learned potential PET-MAD choosing the steps (5 atoms): 27 s on 8 vCPUs (AMD EPYC).", "r²SCAN+rVV10 single point of a molecule in the DFT code, with a search for lower electronic states (5 atoms): 35 s on 8 vCPUs (AMD EPYC).", "r²SCAN+rVV10 relaxation, with the learned potential PET-MAD choosing the steps, 5 runs (249 atoms): 216 to 534 s each on 32 vCPUs (AMD EPYC).", "r²SCAN+rVV10 single point, with a search for lower electronic states, 4 runs (244 to 249 atoms): 651 to 2,884 s each on 32 vCPUs (AMD EPYC, Intel Xeon).", "r²SCAN+rVV10 relaxation, with the learned potential PET-MAD choosing the steps, 6 runs (202 to 244 atoms): 116 to 793 s each on 16 vCPUs (AMD EPYC, Intel Xeon).", "a run of the DFT code that needed more memory (244 atoms): 1,342 s on 16 vCPUs (AMD EPYC).", "r²SCAN+rVV10 search for a saddle in the DFT code, with the learned potential PET-MAD choosing the steps (249 atoms): 1,086 s on 32 vCPUs (AMD EPYC).", "anneals by molecular dynamics, and relaxations with a learned potential, and not DFT, 2 runs (207 to 249 atoms): 124 to 198 s each on one shared H100.", "rev-vdW-DF2 single point, with a search for lower electronic states, 5 runs (202 to 244 atoms): 697 to 1,333 s each on 16 vCPUs (AMD EPYC, Intel Xeon).", "optB88-vdW single point, with a search for lower electronic states, 5 runs (202 to 244 atoms): 424 to 2,962 s each on 16 vCPUs (AMD EPYC, Intel Xeon).", "rev-vdW-DF2 single point of a molecule in the DFT code, with a search for lower electronic states (5 atoms): 14 s on 8 vCPUs (AMD EPYC).", "optB88-vdW single point of a molecule in the DFT code, with a search for lower electronic states (5 atoms): 13 s on 8 vCPUs (AMD EPYC).", "rev-vdW-DF2 single point, with a search for lower electronic states, 3 runs (249 atoms): 365 to 1,096 s each on 32 vCPUs (AMD EPYC, Intel Xeon).", "optB88-vdW single point, with a search for lower electronic states, 3 runs (249 atoms): 410 to 673 s each on 32 vCPUs (AMD EPYC, Intel Xeon).", "r²SCAN+rVV10 single point, with a search for lower electronic states, 4 runs (202 to 207 atoms): 1,475 to 3,409 s each on 16 vCPUs (AMD EPYC, Intel Xeon).", "r²SCAN+rVV10 search for a saddle in the DFT code, with the learned potential PET-MAD choosing the steps (207 atoms): 2,200 s on 16 vCPUs (AMD EPYC)."]}